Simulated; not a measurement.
{"formula": "BiTaO4", "space_group": "Pnna", "property": "the gap's shift by zero-point motion and by warming, and its slope", "method": {"name": "the gap with temperature, starting from the crystal as relaxed in r²SCAN", "program": "VASP 6.6.1; our DFT code; the learned potential PET-OMAD; the learned potential PET-MAD", "settings": {"functional": "r2SCAN"}, "run_in": "r²SCAN", "in_general": "Second-order perturbation theory (Allen, Heine and Cardona, non-adiabatic) shifts the ground state's band edges by PBEsol's or r²SCAN's harmonic phonons, corrected for long polar waves. Thermal expansion comes from a learned potential, which relaxes the crystal itself, and its effect from the ground state's method. Anharmonicity, spin–orbit coupling and excitons are omitted. PBE's zero-point shifts mostly lie within 25% of measured ones (Miglio and others, 2020), and slopes are usually too gentle. A run that names no functional takes r²SCAN where the tool allows that for the crystal, and otherwise PBEsol. In our tests on 15 crystals, r²SCAN's zero-point shifts were 40% over measured ones at the median. PBEsol's shifts are ABINIT's or Quantum ESPRESSO 7.5's, with our own pseudopotentials. r²SCAN's are VASP's, from displaced supercells. Our scripts join the sums and work out α, the expansion, supercells' force constants and, outside ABINIT, the longest waves."}, "caution": "Some of these results are doubtful; see the notes after them.", "structure": {"cell": {"a": 5.66, "b": 11.8, "c": 4.984}, "sites": [["Bi", "4c", 0.25, 0, 0.2209], ["Ta", "4d", 0.6363, 0.25, 0.25], ["O", "8e", 0.0848, 0.0977, 0.9123], ["O", "8e", 0.1435, 0.6959, 0.0059]], "relaxed_in": "r²SCAN", "starting_structure": "a measured one from the Crystallography Open Database"}, "values": {"zero-point_shift_of_the_gap_with_r²SCAN's_phonons_in_meV": null, "shift_of_the_gap_at_300_K_from_the_static_crystal's_with_r²SCAN's_phonons_in_meV": null, "change_of_the_gap_with_temperature_near_300_K_with_r²SCAN's_phonons_in_meV/K": null, "change_of_the_gap_with_temperature_near_300_K_at_a_fixed_lattice_with_r²SCAN's_phonons_in_meV/K": null, "zero-point_shift_of_the_gap_at_a_fixed_lattice_with_r²SCAN's_phonons_in_meV": null, "shift_of_the_gap_at_300_K_at_a_fixed_lattice_with_r²SCAN's_phonons_in_meV": null, "band_gap_at_300_K_with_r²SCAN's_phonons_in_eV": null, "Fröhlich_coupling_α_of_the_more_strongly_coupled_carrier_with_r²SCAN's_phonons": null}, "notes_on_the_results": {"notes": ["The gap with temperature, by the non-adiabatic theory of Allen, Heine and Cardona in VASP, with r²SCAN's electrons and harmonic phonons in the ground state's own cell: not settled. In r²SCAN a phonon branch is imaginary or nearly so between the wave vectors that were calculated. Either the crystal is close to a distortion or the interpolation fails, and harmonic averages can't be trusted. What was calculated follows, but may be far off, and counts as no value. Relaxed again in this calculation, the atoms move by up to 0.01 Å. Between the ground state's band edges this calculation has a gap of 3.49 eV.", "At a fixed lattice, zero-point motion moves the valence edge (at Γ) by +252 meV and the conduction edge (at a point near k = (0.19, 0, 0)) by −180, and so the gap by −433. At 300 K these are +320, −215 and −535 meV.", "For comparison, the long-range field of polar phonons alone would bind a hole by 282 meV (α = 4.4, with ⟨√m⟩² = 3 electron masses), and an electron by 164 meV (α = 2.5, with ⟨√m⟩² = 1 electron masses). That is Fröhlich's αħω, with ε∞ = 5.4, ε₀ = 55.0 and a mean polar phonon of 64 meV. The Born charges and ε∞ are by perturbation theory in our DFT code, with r²SCAN.", "The phonons' mean energy is 41 meV. The atoms' root mean square displacements along one axis at 0 and 300 K are, in pm: O 5.8 and 9.4; Ta 2.7 and 6.4; Bi 3.2 and 8.4.", "The crystal distorts, or has imaginary modes at rest or under a slight strain, in the learned potential PET-OMAD, which relaxes the structure in place of DFT. The thermal expansion is left out, since in the learned potential PET-MAD, which relaxes the structure in place of DFT, the crystal's phonons, averaged over its pulls and pushes, have an imaginary mode of 42i cm⁻¹. It may be unstable, or turn so under a slight strain, but a potential can also invent such a mode.", "Without the expansion there are no totals. At a fixed lattice, the gap changes by −0.596 meV/K near 300 K. None of these shifts is settled.", "The phonons were calculated in one supercell, of 96 atoms and with one wave vector for its electrons, and interpolated to a mesh of 14×6×16, with a correction for longer polar waves. Halving that mesh moves the shifts at 0 and 300 K by 10 and 7 meV, and the slope by 0.01 meV/K. The sum's broadening, of 20 meV, makes the polar phonons' part of the slope a tenth or two too steep. Some phonons come out imaginary or next to zero from the interpolation, and the imaginary ones are left out. Spin–orbit coupling is left out, which with Ta and Bi can change an edge and its shift.", "A second run, in a wider supercell, could outlast the 20 hours that a run is given here."]}, "run_times": {"this_calculation": ["Our DFT code, r²SCAN single point (24 atoms, 24 k-points): 8 s on 4 vCPUs (AMD EPYC).", "Our DFT code, r²SCAN DFPT permittivity and Born charges with their ground state (24 atoms, 24 k-points, 6×6×6 k-mesh for the field's response in a reduced basis): 1.8 min on 16 vCPUs (AMD EPYC).", "The learned potential PET-OMAD, relaxation, and quasi-harmonic phonons in supercells (24-atom unit cell): 5.0 min on 4 vCPUs (Intel Xeon).", "The learned potential PET-MAD, relaxation, and quasi-harmonic phonons in supercells (24-atom unit cell): 7.2 min on 4 vCPUs (Intel Xeon)."]}}